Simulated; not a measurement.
{"formula": "Ag2SnSe3", "space_group": "Imm2", "property": "point defect", "of": {"defect": "Tb on Ag's site"}, "method": {"name": "HSE06 supercell at one k-point, with the atoms held where r²SCAN+rVV10 left them after a search in PBEsol, and corrected for its size, with the 4f electrons of Tb held in the core, as many as Tb³⁺ has", "program": "VASP 6.6.1, with our DFT code for the band gap and the permittivities, and pydefect 0.10.1 for the correction", "known_error": "This sort of defect wasn't checked systematically, but donors' levels deeper than 0.1 eV were 0.3 eV from measured ones on average, and anion vacancies' 0.5 eV; any level at which the 4f shell of Tb gains or loses an electron is missing, and so is any charge that needs one; those tests had no host whose gap r²SCAN closes."}, "notes": ["Charges from +2 to 0 were calculated, in a supercell of 48 atoms whose images lie 10.4 Å apart. There, at one mean-value k-point, away from Γ, VASP relaxed ten defect structures with PBEsol, and then, with r²SCAN+rVV10, the best at each charge that the defect held. A relaxation stops, often at its first step in the second functional, once it is predicted to gain under 4 meV more in the first or 8 meV in the second, and that gain is counted. One that runs out of steps may have up to 50 meV left. The size correction (after Kumagai and Oba) uses a static permittivity of 10.0 to 13.0 by axis, from our DFT code's perturbation theory with r²SCAN. That functional gives this crystal next to no gap, so the permittivity is a rough one, from a coarse k-mesh that avoids the points of high symmetry, and with the response to a field in HSE06.", "The 4f electrons of Tb are held in the core, so any band edge, level or trapping that they would bring is left out.", "Only the nearest neighbours are listed, so longer bonds may be left out.", "The values leave out spin–orbit coupling.", "The remaining notes are on the crystal's structure and ground state.", "r²SCAN+rVV10 puts Cu's and Ag's filled d levels too high, so such a compound's gap is typically 0.6 to 1.1 eV too narrow, and can close."], "caution": "Some of these results are doubtful; see the notes after them.", "values": {"host_band_gap_eV": 0.11, "stable_charges": null, "transition_levels": [{"charges": "+1/0", "above_valence_band_eV": null, "below_conduction_band_eV": null}]}, "structure": {"cell": {"a": 4.216, "b": 12.638, "c": 6.156}, "sites": [["Ag", "4d", 0, 0.3357, 0], ["Sn", "2a", 0, 0, 0.0338], ["Se", "2b", 0, 0.5, 0.2707], ["Se", "4d", 0, 0.1679, 0.2512]], "relaxed_in": "r²SCAN+rVV10", "starting_structure": "a calculated one from the Open Quantum Materials Database"}, "ground_state": {"method": "r²SCAN+rVV10", "program": "our DFT code", "energy_above_hull_meV_per_atom": 34, "magnetic_order": "none"}, "notes_on_the_results": {"notes": ["VASP then ran HSE06 on three of the defect's structures and on the perfect cell, with the atoms held. Those are the states that were stable in r²SCAN or might become so, and the hybrid hasn't tested any other charge. The valence-band top is the perfect cell's highest level, moved by r²SCAN's step from its k-point to the true top, and the gap of 0.1 eV is HSE06's by our DFT code.", "As the Fermi level rises through the gap, the defect's charge seems to go from +1 to 0. (+1/0) isn't settled: at a charge of +1, the search for a trapped electron found only one that has at most a quarter of its orbital on any one atom, and whose depth this method can't give. It isn't known whether the defect can turn negative.", "Counting from the valence-band top, the study from r²SCAN+rVV10's energies, in the same gap, has (+1/0) not settled. Not all of that study's levels are settled.", "At a charge of +2, it has 4 Se at 2.73 to 2.80 Å, where Ag had 4 Se at 2.61 to 2.66 Å.", "These further numbers aren't settled. By HSE06's own states, at +2, +1 and 0, (+1/0) lies 0.15 eV inside the valence band, and (+2/+1) lies 0.43 eV inside the conduction band. The energy of a hole in a wide orbital depends on the cell. At its one k-point, the perfect crystal's highest filled level lies 0.38 eV below the valence-band top, and the hole gains up to 0.10 eV by exchange with itself.", "In r²SCAN+rVV10 the crystal's bands meet or nearly do, so its step to the valence-band top is rough.", "The remaining notes are on the crystal's structure and ground state.", "Another structure of this formula, one built by analogy in space group Cc, lies 16 meV per atom below the crystal."]}, "run_times": {"this_property": ["Our DFT code, r²SCAN single point, 2 runs (6 atoms): 8 s (72 k-points) and 24 s (540 k-points) on 4 vCPUs (AMD EPYC).", "Our DFT code, r²SCAN single point with band energies, 2 runs (6 atoms, 320 k-points): 13 s (bands at 210 k-points) and 27 s (bands at 711 k-points) on 16 vCPUs (AMD EPYC).", "Our DFT code, r²SCAN single point with band energies, 3 runs (6 atoms): from 12 s (135 k-points, bands at 4 k-points) to 23 s (320 k-points, bands at 36 k-points) on 4 vCPUs (AMD EPYC), summing to 56 s.", "Our DFT code, HSE06 single point with band energies, 3 runs (6 atoms, 135 k-points): from 2.1 min (bands at 5 k-points) to 2.4 min (bands at 7 k-points) on 16 vCPUs (AMD EPYC), summing to 6.8 min.", "Our DFT code, HSE06 single point (6 atoms, 135 k-points): 65 s on 16 vCPUs (AMD EPYC).", "Our DFT code, r²SCAN DFPT permittivity and Born charges with their ground state, stopped by an error (6 atoms, 48 k-points): 79 s on 16 vCPUs (AMD EPYC).", "Our DFT code, HSE06 DFPT permittivity and Born charges with their ground state (6 atoms, 48 k-points): 24 min on 16 vCPUs (AMD EPYC).", "Our DFT code, r²SCAN DFPT Γ-point phonons with their ground state (6 atoms, 48 k-points): 8.5 min on 4 vCPUs (AMD EPYC).", "pydefect, finite-size charge corrections, 16 runs: 2 to 4 s each on 4 vCPUs, summing to 39 s.", "Its runs, timed or not, include those on the perfect crystal, and the semilocal search for the defect's structures."]}}